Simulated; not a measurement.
{"material": "amorphous La₀.₆Mg₀.₄O₀.₇₉N₀.₃₄ on GaN", "family": "amorphous insulators on GaN and silicon carbide", "design": {"channel": "GaN", "host": "La", "guest": "Mg", "share": 0.4, "nitrogen": 0.3}, "what": "one cell of amorphous La₀.₆Mg₀.₄O₀.₇₉N₀.₃₄", "formula": "La28Mg19N16O37", "method": "Quenched from the melt with the learned potential PET-MAD, which also gave the vibrations, and relaxed with its cell in r²SCAN (our DFT code). The gap with vibrations is from one snapshot, so its difference from the gap at rest is noisy. A gap is at Γ. It passes over one filled level for every 20 anions, and up to as many empty ones that are spread over fewer than ten atoms. The optical permittivity is from r²SCAN in VASP.", "check_against_measurements": {"summary": "Barriers for holes were compared with 18 photoemission values from three groups, mostly of simple oxides on GaN. A change of insulator within one group's values was 0.63 eV off, against 1.03 eV for predicting no change, but among the metal oxides alone it was hardly better than predicting no change. Barriers for electrons failed the same check (1.6 eV off, no better than no change), and oxynitrides, the interface's own dipole and the other properties are unchecked.", "properties": {"barrier for holes": {"bar": "missed, with an error in a change of 0.63 eV, where 0.5 was allowed and predicting no change gives 1.03", "least_change_taken_as_resolved": "0.65 eV"}}, "failed": {"barrier for electrons": "an error in a change of 1.63 eV, against a bar of 0.50 and 1.60 for predicting no change"}}, "known_limit": "Against 12 measured cases on GaN and SiC, ten of this method's conduction edges were within about 0.8 eV, as often high as low. MgO's was about 3 eV too low, and that of an oxide of Al and Ti 1.5 eV too high. So a change in the barrier for electrons between insulators was no better than predicting none.", "caveats": ["By our own rule, a cell is partly crystallised if its cations' strongest Bragg peak is over half a perfect crystal's. Glassy ones have 0.15 to 0.4 of it, and some lie between.", "The hybrid's gaps of these glasses can miss those of real films by about 2 eV either way. Silica's is 9.9 eV against a measured 8.9 (Afanas'ev and Stesmans, 2000), and MgO's barriers on GaN are 2.3 eV for holes and 0.1 for electrons, against a measured 1.2 and 2.8 (Supardan and colleagues, 2019)."], "quench_ps": 13.8, "partly_crystallised": false, "density_g_cm3": 4.984, "optical_permittivity_zz": 4.516, "gap_ev": {"r2scan": 2.006, "hse06": 2.736, "dielectric_dependent_pbe0": 3.246, "dielectric_dependent_pbe0_with_vibrations": 2.979}, "cations": {"La": {"anions_around": 5.464, "median_bond_angstrom": 2.459}, "Mg": {"anions_around": 4.211, "median_bond_angstrom": 2.037}}, "largest_force_left_ev_angstrom": 0.045, "structure_from_learned_potential": {"lattice_angstrom": [[12.018, 0.0, 0.0], [0.0, 12.018, 0.0], [0.0, 0.0, 12.018]], "sites_fractional": [["O", 0.5242, 0.2541, 0.1635], ["Mg", 0.5879, 0.0809, 0.9326], ["N", 0.9228, 0.636, 0.3381], ["O", 0.1383, 0.6119, 0.5738], ["La", 0.4776, 0.2828, 0.6182], ["Mg", 0.3106, 0.3887, 0.4368], ["N", 0.4706, 0.7749, 0.1353], ["La", 0.522, 0.7739, 0.5638], ["O", 0.0833, 0.4912, 0.029], ["O", 0.3309, 0.7563, 0.4876], ["La", 0.1877, 0.6585, 0.0178], ["N", 0.0407, 0.3468, 0.7887], ["Mg", 0.9059, 0.78, 0.2323], ["O", 0.152, 0.0712, 0.6928], ["N", 0.6449, 0.6846, 0.4225], ["La", 0.3545, 0.1464, 0.1292], ["La", 0.2351, 0.9154, 0.5722], ["La", 0.9785, 0.1656, 0.73], ["N", 0.9342, 0.3996, 0.5455], ["La", 0.8257, 0.424, 0.7043], ["O", 0.3691, 0.9084, 0.7142], ["O", 0.7803, 0.803, 0.9387], ["Mg", 0.3014, 0.6004, 0.5232], ["La", 0.1103, 0.4191, 0.6144], ["N", 0.3513, 0.0136, 0.2838], ["O", 0.5402, 0.4932, 0.273], ["Mg", 0.375, 0.8991, 0.0245], ["O", 0.1921, 0.7254, 0.217], ["N", 0.9815, 0.0449, 0.9068], ["Mg", 0.3408, 0.7672, 0.7829], ["Mg", 0.2487, 0.1899, 0.6397], ["N", 0.6601, 0.3236, 0.6483], ["La", 0.4229, 0.5131, 0.771], ["N", 0.2248, 0.9976, 0.048], ["N", 0.2428, 0.5677, 0.8196], ["N", 0.5514, 0.5597, 0.9262], ["Mg", 0.4767, 0.017, 0.68], ["O", 0.8922, 0.2347, 0.0773], ["O", 0.0902, 0.1027, 0.2904], ["Mg", 0.6855, 0.8436, 0.3484], ["La", 0.1631, 0.9645, 0.8606], ["La", 0.4837, 0.0792, 0.4158], ["La", 0.1898, 0.4273, 0.1884], ["N", 0.571, 0.9608, 0.5471], ["O", 0.8141, 0.8829, 0.4439], ["O", 0.4738, 0.6886, 0.7281], ["Mg", 0.8679, 0.3127, 0.2251], ["O", 0.962, 0.9131, 0.1539], ["La", 0.0543, 0.1226, 0.0921], ["La", 0.6731, 0.1289, 0.1701], ["O", 0.7162, 0.5691, 0.6311], ["O", 0.3758, 0.107, 0.5841], ["Mg", 0.1414, 0.2404, 0.3584], ["Mg", 0.8372, 0.1475, 0.9504], ["O", 0.1929, 0.264, 0.0653], ["O", 0.8239, 0.5342, 0.8653], ["O", 0.31, 0.3047, 0.2944], ["La", 0.5964, 0.4929, 0.4862], ["La", 0.1853, 0.9234, 0.2384], ["O", 0.8269, 0.2426, 0.8217], ["O", 0.0264, 0.3525, 0.2877], ["Mg", 0.9384, 0.46, 0.3876], ["La", 0.7344, 0.9785, 0.6374], ["O", 0.7857, 0.4121, 0.3479], ["O", 0.8164, 0.1676, 0.303], ["Mg", 0.4842, 0.3377, 0.2921], ["O", 0.3285, 0.7724, 0.94], ["La", 0.7306, 0.5758, 0.2488], ["Mg", 0.6698, 0.233, 0.7901], ["O", 0.7438, 0.0296, 0.0135], ["Mg", 0.4734, 0.9257, 0.2131], ["O", 0.1712, 0.8121, 0.7355], ["O", 0.5982, 0.0838, 0.7677], ["Mg", 0.4406, 0.6568, 0.0091], ["La", 0.9149, 0.4139, 0.9748], ["O", 0.3101, 0.3087, 0.7396], ["N", 0.4998, 0.0134, 0.0559], ["La", 0.8156, 0.6972, 0.5207], ["N", 0.3246, 0.5529, 0.0972], ["La", 0.9355, 0.0214, 0.3899], ["O", 0.7486, 0.7716, 0.2101], ["O", 0.8736, 0.1067, 0.5577], ["O", 0.6155, 0.9731, 0.2761], ["O", 0.626, 0.2418, 0.9474], ["O", 0.2464, 0.5302, 0.3761], ["La", 0.6489, 0.8487, 0.0672], ["La", 0.1089, 0.6842, 0.3894], ["La", 0.7609, 0.262, 0.4736], ["La", 0.592, 0.4055, 0.0423], ["O", 0.2009, 0.2802, 0.5073], ["La", 0.3949, 0.6425, 0.2597], ["Mg", 0.8842, 0.9239, 0.9928], ["O", 0.0932, 0.8826, 0.4255], ["N", 0.552, 0.2702, 0.4326], ["O", 0.7169, 0.7968, 0.6624], ["Mg", 0.1443, 0.6584, 0.7247], ["La", 0.2009, 0.374, 0.8914], ["O", 0.774, 0.4326, 0.1143], ["La", 0.6928, 0.6678, 0.8203], ["N", 0.4123, 0.4757, 0.5557]]}, "structure_after_r2scan": {"lattice_angstrom": [[11.992, -0.089, -0.258], [-0.089, 12.017, 0.002], [-0.258, 0.002, 11.953]], "sites_fractional": [["O", 0.5154, 0.2473, 0.1613], ["Mg", 0.5811, 0.0933, 0.9404], ["N", 0.9209, 0.6386, 0.3299], ["O", 0.2125, 0.7004, 0.5728], ["La", 0.4762, 0.2738, 0.6204], ["Mg", 0.3133, 0.3885, 0.437], ["N", 0.4628, 0.7697, 0.1283], ["La", 0.544, 0.7806, 0.5607], ["O", 0.0724, 0.4833, 0.0213], ["O", 0.398, 0.734, 0.4304], ["La", 0.1842, 0.6524, 0.0041], ["N", 0.0546, 0.3363, 0.7473], ["Mg", 0.8988, 0.7984, 0.2489], ["O", 0.1391, 0.0641, 0.6967], ["N", 0.664, 0.6866, 0.4193], ["La", 0.3451, 0.1354, 0.1184], ["La", 0.2145, 0.9066, 0.5849], ["La", 0.9691, 0.163, 0.7368], ["N", 0.9968, 0.5534, 0.5704], ["La", 0.8561, 0.4383, 0.6839], ["O", 0.3673, 0.8848, 0.7015], ["O", 0.7745, 0.8108, 0.9257], ["Mg", 0.3439, 0.6163, 0.5316], ["La", 0.1548, 0.4347, 0.6175], ["N", 0.3452, 0.0106, 0.2704], ["O", 0.5414, 0.4795, 0.2705], ["Mg", 0.3653, 0.8867, 0.0097], ["O", 0.1933, 0.7109, 0.209], ["N", 0.9596, 0.0492, 0.9102], ["Mg", 0.3122, 0.7391, 0.7573], ["Mg", 0.2392, 0.1862, 0.6503], ["N", 0.6664, 0.3295, 0.6463], ["La", 0.4188, 0.5042, 0.7725], ["N", 0.217, 0.978, 0.0415], ["N", 0.226, 0.5542, 0.7837], ["N", 0.5624, 0.564, 0.9304], ["Mg", 0.4656, 0.0121, 0.6896], ["O", 0.8986, 0.237, 0.0872], ["O", 0.0885, 0.1061, 0.2945], ["Mg", 0.6888, 0.8381, 0.3329], ["La", 0.1293, 0.9519, 0.8652], ["La", 0.4649, 0.0619, 0.4231], ["La", 0.187, 0.4281, 0.1847], ["N", 0.5794, 0.9731, 0.5687], ["O", 0.8412, 0.8737, 0.3887], ["O", 0.4428, 0.6642, 0.6813], ["Mg", 0.8779, 0.3078, 0.238], ["O", 0.9625, 0.9191, 0.1534], ["La", 0.0463, 0.1159, 0.0979], ["La", 0.6636, 0.1219, 0.1808], ["O", 0.731, 0.577, 0.633], ["O", 0.3625, 0.0993, 0.5926], ["Mg", 0.1474, 0.2429, 0.36], ["Mg", 0.8215, 0.1578, 0.9611], ["O", 0.183, 0.2599, 0.063], ["O", 0.8433, 0.5325, 0.8479], ["O", 0.3035, 0.305, 0.2945], ["La", 0.6081, 0.4966, 0.4924], ["La", 0.1812, 0.9088, 0.2316], ["O", 0.8356, 0.2668, 0.8373], ["O", 0.0244, 0.361, 0.3139], ["Mg", 0.9444, 0.481, 0.4079], ["La", 0.7303, 0.9886, 0.6817], ["O", 0.7901, 0.4219, 0.42], ["O", 0.8141, 0.1711, 0.3089], ["Mg", 0.477, 0.3258, 0.2943], ["O", 0.331, 0.7532, 0.9202], ["La", 0.7391, 0.5852, 0.2558], ["Mg", 0.6754, 0.2563, 0.7999], ["O", 0.734, 0.0305, 0.0209], ["Mg", 0.4662, 0.9204, 0.2055], ["O", 0.1318, 0.8029, 0.749], ["O", 0.5848, 0.1032, 0.7784], ["Mg", 0.4366, 0.6479, 0.005], ["La", 0.8942, 0.4128, 0.987], ["O", 0.3176, 0.305, 0.7524], ["N", 0.4901, 0.0073, 0.0479], ["La", 0.8382, 0.7075, 0.5211], ["N", 0.3165, 0.5346, 0.0732], ["La", 0.9431, 0.0287, 0.3973], ["O", 0.7436, 0.7727, 0.1912], ["O", 0.861, 0.0991, 0.569], ["O", 0.6042, 0.9685, 0.285], ["O", 0.6481, 0.2469, 0.9639], ["O", 0.2456, 0.527, 0.3836], ["La", 0.6337, 0.8415, 0.0491], ["La", 0.1161, 0.6743, 0.3923], ["La", 0.7343, 0.2404, 0.4788], ["La", 0.5842, 0.408, 0.0622], ["O", 0.2062, 0.2781, 0.5114], ["La", 0.4005, 0.6401, 0.2613], ["Mg", 0.8708, 0.9286, 0.0004], ["O", 0.096, 0.8779, 0.4197], ["N", 0.5431, 0.2453, 0.4311], ["O", 0.7307, 0.8057, 0.6634], ["Mg", 0.1054, 0.6556, 0.6865], ["La", 0.1907, 0.3721, 0.891], ["O", 0.7747, 0.422, 0.1424], ["La", 0.708, 0.661, 0.8164], ["N", 0.4166, 0.4574, 0.5594]]}, "run_times": ["r²SCAN and HSE06 on the channel's crystal in our DFT code (4 atoms): 11 s on 16 vCPUs (Intel Xeon).", "melt, quench and vibrations of the glass with PET-MAD, 6 runs (100 atoms): 1,719 to 1,904 s each on 4 vCPUs (AMD EPYC).", "r²SCAN relaxation of the glass in our DFT code, 6 runs (100 atoms): 181 to 784 s each on 16 vCPUs (AMD EPYC, Intel Xeon).", "levels of the glass in our DFT code, once with HSE06 and twice with dielectric-dependent PBE0, 6 runs (100 atoms): 412 to 674 s each on 16 vCPUs (AMD EPYC, Intel Xeon).", "melt and quench of the insulator on the channel with PET-MAD, 10 runs (293 atoms): 895 to 1,845 s each on 16 vCPUs (AMD EPYC, Intel Xeon).", "r²SCAN relaxation of the stack in our DFT code, 10 runs (383 atoms): 543 to 1,106 s each on 16 vCPUs (AMD EPYC, Intel Xeon)."]}